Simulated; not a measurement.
{"film": "ZrAl3", "face": "D0₂₃-ZrAl₃(110)", "precursor": "ZrCpCl3", "co_reactants": ["Al(N(CH3)2)3", "H2"], "abbreviations": {"CpH": "cyclopentadiene, C5H6", "Cp": "cyclopentadienyl, C5H5"}, "about": "A calculated cycle of thermal atomic layer deposition (ALD), in growth on one face of the film itself, so it says nothing of nucleation on another material. Its values are calculated, and use a measurement only where they say so. The precursor and the process may never have been tried, and volatility wasn't calculated. * marks an adsorbed species, (g) a gas and (s) a solid. Formulas show which atoms are joined, and no multiple bonds.", "caveat": "In rev-vdW-DF2's tests of this slab with Cl, CO and an adatom, a finer k-mesh than the energies' moved an energy of adsorption by up to 0.03 eV (1.9%), a wider cell (where the site was the same) by 0.01 eV (0.7%), and more held layers by 0.05 eV (3.6%), where the percentages are of those energies' mean size. The film is taken to be this form of the crystal, though it may grow in another, or be amorphous.", "series": ["Thermal ALD on D0₂₃-ZrAl₃(110) with Al(N(CH3)2)3 and then H2, in which the metal's precursor changes", "Thermal ALD on D0₂₃-ZrAl₃(110) from ZrCpCl3, in which the co-reactant changes", "Thermal ALD from ZrCpCl3 and Al(N(CH3)2)3 and then H2, in which the film or its face changes"], "conditions": "ZrCpCl3 at 10 Pa for 2 s, then Al(N(CH3)2)3 at 100 Pa for 10 s, then H2 at 100 Pa for 10 s, each followed by 5 s in vacuum. Single Al(N(CH3)2)3 units are in equilibrium with larger molecules, which are taken to land as such units with no barrier.", "method": {"slab": "The slab was cut from the crystal at rev-vdW-DF2's lattice (a = 4.007, c = 17.296 Å), and is 8.6 Å thick, with its lowest 57% of atoms held and Al outermost. In rev-vdW-DF2 it had the lowest surface energy of 26 endings of 5 low-index faces that aren't polar, each in its smallest cell, at chemical potentials midway between those of the film's equilibria with its two neighbouring solids.", "dft": "Plane-wave PAW DFT in our DFT code. Each adsorbed fragment and each step was calculated alone on a slab about 11 to 14 Å wide. Learned potentials proposed poses and paths, and rev-vdW-DF2 gave the structures and the adsorbates' harmonic vibrations. r²SCAN+rVV10, optB88-vdW and RPBE are single points on those. optB88-vdW is close kin to rev-vdW-DF2, so their agreement shows little. RPBE has no dispersion, and can leave a molecule unbound on those structures, which acts as a false barrier to its landing, so its kinetics means little for bulky precursors.", "network": "The steps were listed by rule: the loss of each ligand, the scissions of small fragments, chosen transfers of H and of ligands, and the ways to volatile products. A step outside that list may be faster. A metal complex or silane that any of our cycles doses is taken only in the pose in which it lands, even where a step makes it on the face. Some have a form that is lower by 0.2 to about 2 eV, so such a step can be far too slow. A larger ligand breaks down only by the one or two routes that a rough search with the learned potential PET-MAD found easiest, and takes H in one order. That choice matters: for one Ru precursor, adding other cycles' carbon fragments cut the growth 7 to 600 times, and the precursor's own deposition thousands of times. The co-reactant by itself runs on all this cycle's steps, which depend on the precursor's ligands, so its own deposit, and whether growth counts as self-limited, can differ greatly between cycles on one face.", "rates": "Harmonic transition-state theory, on the adsorbates' own modes less a saddle's lowest, with those under 50 cm⁻¹ raised to that, and ideal gases with their full entropy. There's no tunnelling, and equivalent paths count once. Diffusion and a molecule's landing in its adsorbed state are assumed to have no barrier. An atom joins or leaves a solid, with no barrier, as a bare adatom. On a flat face a lone one usually lies well above the solid, so the last ligand may leave more easily at a real step or island. A metal atom can also do so with one of the face's O, as at a kink, and in a further run with one halogen. Either can give etching, which may or may not be real. Where DFT's layers of a compound film's own elements, or of Al or Zn, gather into islands, atoms also pass straight between those and the solids, which can speed etching as well as growth, though a step's values are a lone adatom's. Other atoms first have to leave theirs.", "simulation": "Our own mean-field rate equations, with 15 sites a nm² and nothing fitted to measurements, ran from the clean face for up to 100 cycles. Residues can go on building up for thousands, so even a growth that isn't marked as still changing may later fall, or stop. By-products never return, one with a metal, Si or B but no C or H leaves no faster than its vapour pressure in that functional allows (where it isn't also a reactant, and the calculated solids and 100 Pa of O2 can make it up; RPBE's is often many powers of ten above the others', and can give false etching), and the face keeps its structure. In a cycle, residues stay on top and block the face, and a solid that their chemical potentials favour is only noted. The precursor was also run by itself, on the steps that all its cycles on this face share, and once more with its metal's carbides, nitrides, oxides and phosphides free to grow and one atomic layer of the film within reach. Any carbon of its own can also become graphite, with no barrier, in a third such run, and in no other. In those three its own O, and its N except on a nitride, are crowded as its other fragments are. No other solid has a surface of its own, so the model can miss the growth of an oxide that ends a real window. The cycles ended sooner only where they repeated exactly, or were very slow to integrate. Any others are marked as still changing if their deposit varied by over 5% plus 0.005 atoms a nm² in the last 30, unless they swing. A swing's mean can depend on the time steps. The metal and each calculated compound of the film's two elements can grow, with no barrier to nucleation or to mixing, though a bare metal atom reaches a compound only through its pure solid, and one atomic layer of the earlier film can react in each cycle, or in the whole of a reactant's run by itself. Many windows rest on that depth. Bare foreign adatoms that are under 1e-20 a site name no solid, unless the face also holds islands of them, or bare carbon chains.", "crowding": "A fragment's binding weakens as in DFT's layers of it, or of one with the same two or more atoms other than H, and steeply beyond the densest, which a small cell can make too sharp for a large ligand. Any other, and NH3, is raised by the layer's spreading pressure times its van der Waals footprint, and if it's volatile by at most its binding. Any attraction in DFT's layers is left out, unless single atoms gather into islands. A gas with a calculated vapour pressure counts as volatile above 1e-4 Pa, a sharp switch that can itself start or stop the growth. Only this cycle's own layers lend their curves, so another cycle on this face may crowd the same fragment differently. A molecule that may lie on top of the layer takes almost no room, so one that evaporates slowly can pile up past a layer. A metal complex's saddle is raised as its reactants are, and any other by the mean of its two sides. There are no hydrogen bonds between unlike species, so NH3 and H2O are hindered too much. In 5678 of our rev-vdW-DF2 calculations of a fragment or a saddle in a layer of another, made after this rule was chosen, the mean rise was 0.52 eV, and 0.80 eV by this rule, whose mean error was 0.50 eV (77% of the rises' mean size). 40% of those layers were of O, CO, Cl or F, and 75% on pure metals. A full layer can jam, since a step's products need their whole size in it, which can give a false lack of growth. Growth can be very sensitive to those sizes: making one residue 7% smaller cut one cycle's a hundredfold, and giving fragments that differ only in H their own sizes, in place of one, moved some onsets by over 200 K, in several functionals alike. The model also assumes that H crowds only H, that bare metal atoms crowd only each other, that a co-reactant's own O, N, halogen, Si, B, Al or Zn species crowd only each other (but for O beside a halide or oxide precursor), and that all the rest crowd each other. In DFT's layers those groups do crowd each other. The assumption stands in for a real layer's defects and for reactions on top of it, so the groups' amounts can add up to more than a real face holds. One further run has a single group. Where a layer was calculated in two cells, and its lone fragment binds more strongly in the wider one than in the narrower, that gain is left out, as is any smaller repulsion."}, "checks_against_measurements": ["This model missed our pass mark against published processes (70% of each outcome right, and temperatures within 50 K, better than guessing their median and 75% in order). So did an earlier version, whose cases guided its changes. It ran at its own doses, on flat faces, and is fitted to no case, but wasn't built blind to any. Growth counted, self-limited or not, at any temperature that the paper tried, unless one foreign solid stayed favoured. The figures are rev-vdW-DF2's. Its new cases are too few for a pass. Of 6 processes that grew the metal, it grew it in 3, but all of those are just old cases with one more dose. In 6 that grew an oxide or a nitride, it grew no metal, but nothing else either. For 7 precursors, its temperatures of decomposition were a mean 219 K from the published ones (42% of the absolute temperature; +162 K with its sign), or 120 K (23%; +40 K) if their carbon can become graphite, against 85 K for guessing their median. Many of the published ones are only upper bounds, and one is disputed. On the old cases, which are no test of the changes, it grew the metal in 19 of the 24 that did (RPBE in 4, and rev-vdW-DF2 in 2 if every adsorbate crowds every other), and wrongly in 3 of the 11 that didn't. It was off by 78 K (16%; +58 K) in 18 lowest reported temperatures of growth, against 47 K for guessing, and by 267 K (50%; +255 K) in 8 of decomposition, or 126 K (24%; +37 K) with graphite, against 86 K. Temperatures outside 50 to 650 °C count as those ends, and without graphite 9 of the 15 precursors didn't decompose below 650 °C. Most of the processes that grew the metal burn the ligands of Ru, Rh or Ir, and none confirms the model's growth from a chloride, or of a silicide or an aluminide.", "The model also missed our pass mark on published processes for Co, Cu, Ni, Pt, W and four nitrides, with no silicide or aluminide among them. They were listed beforehand, but the model was then changed after runs on closely related cycles, and a few weren't calculated. In rev-vdW-DF2 it grew the metal in 13 of 15 that did (7 if every adsorbate crowds every other, and 4 in RPBE), though two of those were only a Cu precursor's own decomposition. The count stayed at 13 until more of nitrogen's steps were added, which made it 14, but that came after these results had been seen, so the gain is no test. It grew the metal in just 2 of 12 more that had been set aside as poorer tests. It grew a conducting nitride in 2 of 10 that did, and only from 450 °C. Of 28 that gave an oxide, another nitride or nothing, it wrongly grew the conductor in 11 (4 with that crowding), and nothing in 14. With O₂ or O₃ as the only co-reactant, all 12 processes of Co, Cu, Ni and W really gave oxides, but it gave the metal in 7. It was off by a mean 122 K (23% of the absolute temperature; +89 K with its sign) in 11 lowest reported temperatures of growth, most of all on the nitrides, against 79 K for guessing their median. In 11 temperatures of decomposition, many only bounds and none on Cu or Ni, it was off by 264 K (51%; +264 K), or 135 K (26%; +84 K) with graphite, against 66 K. Those figures count as 650 °C the 2 that didn't grow below that, and the 7 that didn't decompose (1 with graphite).", "Against the tabulated enthalpies of 26 whole reactions of 12 precursors (halides, carbonyls and RuO₄), for each molecule of precursor, the mean absolute error was 1.57 eV (47% of the mean size) in rev-vdW-DF2, 1.59 (47%) in r²SCAN+rVV10, 1.94 (57%) in optB88-vdW and 1.76 (52%) in RPBE. Every one was too far uphill in every method, so the methods' spread doesn't show this error. VASP repeated three of them in all but RPBE, and was a further 0.05 to 0.36 eV uphill (2% to 13% of the error). In rev-vdW-DF2, 93 differences between them of over 0.3 eV (5.1 on average) were 15% off, and 95% had the right sign. So rev-vdW-DF2 missed our pass mark (0.5 eV and 15%). For 3 that burn two precursors' ligands, the mean absolute error was 5.53 eV (8.9% of the mean size) in rev-vdW-DF2, 4.46 (7.1%) in r²SCAN+rVV10, 5.67 (9.1%) in optB88-vdW and 4.88 (7.8%) in RPBE. So rev-vdW-DF2 missed our pass mark (the same).", "Against 15 barriers of small molecules on Ru, Rh, Ir and NiAl, derived from measurements (three are those of functionals that match molecular beams, one of them RPBE), the mean absolute error was 0.41 eV (46% of the mean size) in rev-vdW-DF2, 0.50 (55%) in r²SCAN+rVV10, 0.35 (39%) in optB88-vdW and 0.16 (18%) in RPBE. On average rev-vdW-DF2 put the 7 from the gas 0.56 eV (77%) too low, the 5 splittings on the surface 0.29 eV (31%) too low and the 3 recombinations 0.28 eV (22%) too high. In rev-vdW-DF2, 29 differences between them of over 0.2 eV (0.87 on average) were 58% off, and 86% had the right sign. So rev-vdW-DF2 missed our pass mark (0.2 eV and 25%, with differences under 50% off and 85% right in sign). RPBE met it. Trends between faces are barely tested. No measured case had a halogen, a precursor or a large ligand, or was on Mo or a silicide.", "Against 9 binding energies of H, O and small molecules on Ru, Rh and Ir, derived from measurements, the mean absolute error was 0.33 eV (29% of the mean size) in rev-vdW-DF2, 0.49 (43%) in r²SCAN+rVV10, 0.33 (29%) in optB88-vdW and 0.29 (25%) in RPBE. In rev-vdW-DF2, all of them were too strong. RPBE's error is mostly that of NH₃ and two alkanes, which it binds too weakly or not at all. In rev-vdW-DF2, 7 differences between them of over 0.2 eV (0.61 on average) were 25% off, and 100% had the right sign. So rev-vdW-DF2 missed our pass mark (0.2 eV and 25%, with differences under 50% off and 85% right in sign). Trends between faces are barely tested. No measured case had a halogen, a precursor or a large ligand, or was on Mo or a compound."], "this_network": {"fragments": 95, "steps": {"with a saddle": 144, "with no saddle on their lowest proposed path": 1, "with an estimated top": 5, "dropped, since a fragment of theirs falls apart by itself": 1}, "layers": 18}, "how_steps_are_given": "Each functional's list is the reaction energy and the barrier (electronic, in eV), and log10 of the rate constant per second at 200, 300 and 400 °C. All are for the bare face, and count from reactants that lie apart, so crowding changes them. A rate is the constant times each reactant's coverage, and a landing's is for one site at its dose's pressure. The bonds and the prefactor are rev-vdW-DF2's, and the prefactor goes with the electronic barrier at 300 °C. The lists of fastest steps rank only scissions, chosen transfers and desorption, and not additions or most other reverse steps, which may be faster.", "cycle": {"simulation": "rev-vdW-DF2's at 400 °C", "outcome": "no growth of ZrAl3, with solid AlN favoured; the co-reactant by itself, from the clean face, goes on depositing its own metal", "route": "A closed route for one unit of film, which doesn't run at any useful rate. It's pieced together from the commonest steps in any of that simulation's cycles, with a preference for taking up a co-reactant and for ordinary by-products. On balance this route takes up no H2.", "net": {"reaction": "5/2 [Al(N(CH3)2)3]2(g) + ZrCpCl3(g) → ZrAl3(s) + AlCp(g) + AlCl3(g) + 15 CH3NCH2(g) + 15/2 H2(g)", "electronic energy, and free energy at 200, 300 and 400 °C with each gas at 1 bar, in eV": {"rev-vdW-DF2": [27.82, 9.3, 6.05, 2.79], "r²SCAN+rVV10": [30.75, 12.23, 8.98, 5.72], "optB88-vdW": [28.86, 10.34, 7.09, 3.83], "RPBE": [20.83, 2.31, -0.94, -4.2]}, "agreement": "The functionals disagree on the sign at 300 °C, where they differ by up to 9.92 eV, or 172% of its mean size."}, "doses": [{"dose": "ZrCpCl3", "sum": "ZrCpCl3(g) + Al* → Zr(Cp)* + AlCl3(g)", "steps": [{"step": "ZrCpCl3(g) → ZrCpCl3*", "rev-vdW-DF2": [-1.64, 0.0, 3.7, 3.7, 3.6], "r²SCAN+rVV10": [-1.73, 0.0, 3.7, 3.7, 3.6], "optB88-vdW": [-1.66, 0.0, 3.7, 3.7, 3.6], "RPBE": [-0.15, 0.0, -0.9, -0.9, -0.9]}, {"step": "ZrCpCl3* → ZrCpCl2* + Cl*", "rev-vdW-DF2": [-0.51, 0.1, 11.6, 11.8, 11.9], "r²SCAN+rVV10": [-0.52, 0.12, 11.4, 11.6, 11.7], "optB88-vdW": [-0.47, 0.11, 11.5, 11.7, 11.9], "RPBE": [-0.65, 0.07, 11.9, 12.1, 12.2], "bonds_at_the_saddle": "Zr–Cl 3.22 Å", "log10_prefactor": 12.7}, {"step": "ZrCpCl2* → ZrCpCl* + Cl*", "rev-vdW-DF2": [-0.2, 0.39, 8.8, 9.5, 10.0], "r²SCAN+rVV10": [-0.21, 0.45, 8.1, 8.9, 9.5], "optB88-vdW": [-0.17, 0.39, 8.7, 9.4, 9.9], "RPBE": [-0.31, 0.36, 9.1, 9.8, 10.2], "bonds_at_the_saddle": "Zr–Cl 3.45 Å", "log10_prefactor": 12.9}, {"step": "ZrCpCl* → Zr(Cp)* + Cl*", "rev-vdW-DF2": [-0.09, 0.53, 7.4, 8.4, 9.1], "r²SCAN+rVV10": [-0.06, 0.61, 6.6, 7.7, 8.5], "optB88-vdW": [-0.09, 0.52, 7.5, 8.5, 9.2], "RPBE": [-0.23, 0.46, 8.2, 9.0, 9.6], "bonds_at_the_saddle": "Zr–Cl 3.46 Å", "log10_prefactor": 13.0}, {"step": "Al* + Cl* → AlCl*", "rev-vdW-DF2": [0.34, 0.62, 6.2, 7.3, 8.1], "r²SCAN+rVV10": [0.29, 0.7, 5.2, 6.5, 7.5], "optB88-vdW": [0.33, 0.59, 6.4, 7.5, 8.3], "RPBE": [0.24, 0.61, 6.2, 7.4, 8.2], "bonds_at_the_saddle": "Al–Cl 2.81 Å", "log10_prefactor": 12.7}, {"step": "AlCl* + Cl* → AlCl2*", "rev-vdW-DF2": [-0.1, 0.17, 10.8, 11.2, 11.4], "r²SCAN+rVV10": [-0.02, 0.27, 9.8, 10.3, 10.6], "optB88-vdW": [-0.12, 0.15, 11.0, 11.3, 11.5], "RPBE": [-0.02, 0.21, 10.3, 10.8, 11.0], "bonds_at_the_saddle": "Al–Cl 3.08 Å", "log10_prefactor": 12.6}, {"step": "AlCl2* + Cl* → AlCl3*", "rev-vdW-DF2": [0.02, 0.16, 10.7, 11.0, 11.2], "r²SCAN+rVV10": [-0.03, 0.16, 10.6, 10.9, 11.1], "optB88-vdW": [-0.02, 0.15, 10.8, 11.1, 11.3], "RPBE": [0.08, 0.23, 9.9, 10.3, 10.6], "bonds_at_the_saddle": "Al–Cl 2.97 Å", "log10_prefactor": 12.4}, {"step": "AlCl3* → AlCl3(g)", "rev-vdW-DF2": [2.21, 2.21, -6.4, -2.5, 0.3], "r²SCAN+rVV10": [2.31, 2.31, -7.4, -3.3, -0.4], "optB88-vdW": [2.2, 2.2, -6.2, -2.3, 0.4], "RPBE": [1.38, 1.38, 2.5, 4.9, 6.5], "log10_prefactor": 17.0}]}, {"dose": "Al(N(CH3)2)3", "sum": "5/2 [Al(N(CH3)2)3]2(g) + Zr(Cp)* → ZrAl3(s) + AlCp(g) + Al* + 15 CH3NCH2(g) + 15/2 H2(g)", "steps": [{"step": "[Al(N(CH3)2)3]2(g) → 2 Al(N(CH3)2)3*", "times": "5/2", "rev-vdW-DF2": [-3.89, 0.0, 4.7, 4.6, 4.3], "r²SCAN+rVV10": [-4.02, 0.0, 4.7, 4.6, 4.5], "optB88-vdW": [-3.81, 0.0, 4.7, 4.6, 4.5], "RPBE": [-1.46, 0.0, -0.3, -1.7, -2.7]}, {"step": "Al(N(CH3)2)3* → Al(N(CH3)2)2* + N(CH3)2*", "times": "5", "rev-vdW-DF2": [-0.73, 0.57, 6.3, 7.3, 8.1], "r²SCAN+rVV10": [-0.74, 0.62, 5.8, 6.9, 7.7], "optB88-vdW": [-0.65, 0.61, 5.8, 7.0, 7.8], "RPBE": [-0.89, 0.6, 6.0, 7.1, 7.9], "bonds_at_the_saddle": "Al–N 2.85 Å", "log10_prefactor": 12.4}, {"step": "Al(N(CH3)2)2* → Al(N(CH3)2)* + N(CH3)2*", "times": "5", "rev-vdW-DF2": [0.03, 0.88, 4.6, 6.2, 7.3], "r²SCAN+rVV10": [-0.01, 0.99, 3.3, 5.1, 6.4], "optB88-vdW": [0.06, 0.87, 4.7, 6.3, 7.4], "RPBE": [0.03, 0.84, 5.0, 6.5, 7.6], "bonds_at_the_saddle": "Al–N 3.17 Å", "log10_prefactor": 13.9}, {"step": "Zr(Cp)* → Zr(cyclo[CCHCHCHCH])* + H*", "rev-vdW-DF2": [0.56, 1.76, -4.6, -1.7, 0.4], "r²SCAN+rVV10": [0.59, 1.84, -5.6, -2.5, -0.3], "optB88-vdW": [0.58, 1.83, -5.4, -2.3, -0.1], "RPBE": [0.76, 1.98, -7.0, -3.6, -1.2], "bonds_at_the_saddle": "C–H 1.61 Å", "log10_prefactor": 13.8}, {"step": "Zr(cyclo[CCHCHCHCH])* → Zr* + cyclo[CCHCHCHCH]*", "rev-vdW-DF2": [1.69, 2.29, -10.9, -6.7, -3.7], "r²SCAN+rVV10": [1.77, 2.48, -12.9, -8.3, -5.1], "optB88-vdW": [1.63, 2.25, -10.5, -6.3, -3.4], "RPBE": [1.57, 2.3, -10.9, -6.7, -3.8], "bonds_at_the_saddle": "Zr–C 3.70 Å", "log10_prefactor": 13.5}, {"step": "Al(N(CH3)2)* → Al* + N(CH3)2*", "times": "5", "rev-vdW-DF2": [-0.59, 0.61, 7.8, 8.9, 9.6], "r²SCAN+rVV10": [-0.6, 0.76, 6.2, 7.6, 8.6], "optB88-vdW": [-0.57, 0.59, 8.0, 9.1, 9.8], "RPBE": [-0.58, 0.48, 9.1, 10.0, 10.6], "bonds_at_the_saddle": "Al–N 3.12 Å", "log10_prefactor": 14.2}, {"step": "N(CH3)2* → CH3NCH2* + H*", "times": "15", "rev-vdW-DF2": [0.98, 1.55, -1.7, 1.0, 2.8], "r²SCAN+rVV10": [1.07, 1.67, -3.0, -0.1, 1.9], "optB88-vdW": [0.95, 1.49, -1.1, 1.4, 3.3], "RPBE": [1.18, 1.46, -0.7, 1.8, 3.5], "bonds_at_the_saddle": "C–H 2.05 Å", "log10_prefactor": 14.6}, {"step": "cyclo[CCHCHCHCH]* + H* → (Cp)*", "rev-vdW-DF2": [-0.28, 0.95, 3.2, 4.9, 6.1], "r²SCAN+rVV10": [-0.3, 0.99, 2.8, 4.5, 5.8], "optB88-vdW": [-0.25, 1.07, 1.9, 3.8, 5.2], "RPBE": [-0.3, 1.12, 1.4, 3.4, 4.9], "bonds_at_the_saddle": "C–H 1.67 Å", "log10_prefactor": 13.2}, {"step": "Al* + (Cp)* → Al(Cp)*", "rev-vdW-DF2": [0.04, 0.65, 5.8, 7.0, 7.8], "r²SCAN+rVV10": [-0.01, 0.72, 5.1, 6.4, 7.3], "optB88-vdW": [0.07, 0.67, 5.6, 6.8, 7.7], "RPBE": [-0.08, 0.67, 5.6, 6.8, 7.7], "bonds_at_the_saddle": "Al–C 2.47 Å", "log10_prefactor": 12.7}, {"step": "Al(Cp)* → AlCp(g)", "rev-vdW-DF2": [1.79, 1.79, -2.1, 1.0, 3.2], "r²SCAN+rVV10": [2.12, 2.12, -5.6, -1.9, 0.7], "optB88-vdW": [1.7, 1.7, -1.2, 1.8, 3.8], "RPBE": [1.19, 1.19, 4.3, 6.3, 7.7], "log10_prefactor": 16.7}, {"step": "CH3NCH2* → CH3NCH2(g)", "times": "15", "rev-vdW-DF2": [1.59, 1.59, 1.7, 4.6, 6.5], "r²SCAN+rVV10": [1.68, 1.68, 0.8, 3.8, 5.9], "optB88-vdW": [1.64, 1.64, 1.2, 4.1, 6.2], "RPBE": [0.67, 0.67, 11.6, 12.7, 13.1], "log10_prefactor": 18.6}, {"step": "2 H* → H2*", "times": "15/2", "note": "Its top is the highest of several saddles.", "rev-vdW-DF2": [0.5, 1.0, 2.9, 4.7, 6.0], "r²SCAN+rVV10": [0.6, 1.1, 1.8, 3.8, 5.2], "optB88-vdW": [0.48, 1.07, 2.1, 4.1, 5.5], "RPBE": [0.38, 1.03, 2.6, 4.5, 5.8], "bonds_at_the_saddle": "H–H 1.08 Å", "log10_prefactor": 13.5}, {"step": "H2* → H2(g)", "times": "15/2", "rev-vdW-DF2": [0.06, 0.06, 11.4, 11.4, 11.3], "r²SCAN+rVV10": [0.05, 0.05, 11.5, 11.4, 11.4], "optB88-vdW": [0.07, 0.07, 11.3, 11.3, 11.2], "RPBE": [-0.01, 0.0, 12.1, 11.9, 11.8], "log10_prefactor": 11.9}, {"step": "Zr* → Zr(s)", "reaction_energy_eV": {"rev-vdW-DF2": -0.55, "r²SCAN+rVV10": -0.43, "optB88-vdW": -0.56, "RPBE": -0.34}}, {"step": "1/3 Zr(s) + Al* → 1/3 ZrAl3(s)", "times": "3", "reaction_energy_eV": {"rev-vdW-DF2": -0.68, "r²SCAN+rVV10": -0.76, "optB88-vdW": -0.66, "RPBE": -0.64}}]}]}, "competing_reactions": {"fastest_steps_of_each_reactant_and_ligand": {"ZrCpCl3*": [{"step": "ZrCpCl3* → ZrCpCl2* + Cl*", "values": "as above"}, {"step": "ZrCpCl3* + Al(N(CH3)2)2* → Al(N(CH3)2)2Cl* + ZrCpCl2*", "rev-vdW-DF2": [-0.59, 0.34, 8.6, 9.2, 9.6], "r²SCAN+rVV10": [-0.66, 0.41, 7.8, 8.6, 9.1], "optB88-vdW": [-0.61, 0.31, 8.9, 9.4, 9.9], "RPBE": [-0.56, 0.54, 6.4, 7.4, 8.1], "bonds_at_the_saddle": "Zr–Cl 2.60 Å, Al–Cl 3.56 Å", "log10_prefactor": 12.2}, {"step": "ZrCpCl3* + Al* → ZrCpCl2* + AlCl*", "rev-vdW-DF2": [-0.16, 0.58, 6.7, 7.7, 8.5], "r²SCAN+rVV10": [-0.23, 0.67, 5.7, 7.0, 7.8], "optB88-vdW": [-0.14, 0.58, 6.7, 7.7, 8.5], "RPBE": [-0.41, 0.59, 6.6, 7.7, 8.5], "bonds_at_the_saddle": "Zr–Cl 3.39 Å, Cl–Al 2.74 Å", "log10_prefactor": 12.9}, {"step": "ZrCpCl3* → ZrCpCl3(g)", "rev-vdW-DF2": [1.64, 1.64, 1.7, 4.6, 6.6], "r²SCAN+rVV10": [1.73, 1.73, 0.8, 3.8, 5.9], "optB88-vdW": [1.66, 1.66, 1.5, 4.4, 6.4], "RPBE": [0.15, 0.15, 13.0, 13.1, 13.1], "log10_prefactor": 19.0}], "Al(N(CH3)2)3*": [{"step": "Al(N(CH3)2)3* → Al(N(CH3)2)2* + N(CH3)2*", "values": "as above"}, {"step": "Al(N(CH3)2)3* + ZrCpCl3* → Al(N(CH3)2)3Cl* + ZrCpCl2*", "rev-vdW-DF2": [-0.11, 1.15, 0.0, 2.1, 3.7], "r²SCAN+rVV10": [-0.13, 1.21, -0.6, 1.6, 3.2], "optB88-vdW": [-0.15, 1.1, 0.5, 2.6, 4.1], "RPBE": [-0.04, 1.34, -2.1, 0.5, 2.2], "bonds_at_the_saddle": "Zr–Cl 3.35 Å, Al–Cl 2.73 Å", "log10_prefactor": 12.3}, {"step": "Al(N(CH3)2)3* → Al(N(CH3)2)3(g)", "rev-vdW-DF2": [2.89, 2.89, -10.4, -5.2, -1.5], "r²SCAN+rVV10": [3.07, 3.07, -12.2, -6.7, -2.8], "optB88-vdW": [2.92, 2.92, -10.7, -5.4, -1.7], "RPBE": [1.16, 1.16, 8.1, 10.1, 11.5], "log10_prefactor": 20.3}], "H2*": [{"step": "H2* → H2(g)", "values": "as above"}, {"step": "H2* → 2 H*", "note": "Its top is the highest of several saddles.", "rev-vdW-DF2": [-0.5, 0.49, 5.4, 6.1, 6.6], "r²SCAN+rVV10": [-0.6, 0.51, 5.2, 6.0, 6.5], "optB88-vdW": [-0.48, 0.59, 4.4, 5.3, 5.9], "RPBE": [-0.38, 0.65, 3.7, 4.7, 5.4], "bonds_at_the_saddle": "H–H 1.08 Å", "log10_prefactor": 10.4}, {"step": "H2* + Cl* → HCl* + H*", "note": "Its top is the highest of several saddles.", "rev-vdW-DF2": [1.34, 1.49, -5.1, -2.6, -0.8], "r²SCAN+rVV10": [1.38, 1.57, -6.0, -3.3, -1.4], "optB88-vdW": [1.39, 1.57, -6.0, -3.3, -1.4], "RPBE": [1.29, 1.59, -6.3, -3.5, -1.6], "bonds_at_the_saddle": "H–H 1.24 Å, H–Cl 1.44 Å", "log10_prefactor": 10.5}], "(Cp)*": [{"step": "(Cp)* → cyclo[CCHCHCHCH]* + H*", "rev-vdW-DF2": [0.28, 1.22, 1.5, 3.5, 4.9], "r²SCAN+rVV10": [0.3, 1.29, 0.8, 2.9, 4.4], "optB88-vdW": [0.25, 1.32, 0.5, 2.7, 4.2], "RPBE": [0.3, 1.41, -0.5, 1.8, 3.4], "bonds_at_the_saddle": "C–H 1.67 Å", "log10_prefactor": 14.2}], "N(CH3)2*": [{"step": "N(CH3)2* → CH3NCH2* + H*", "values": "as above"}, {"step": "N(CH3)2* → CH3N* + CH3*", "rev-vdW-DF2": [-0.1, 2.13, -7.3, -3.5, -0.8], "r²SCAN+rVV10": [-0.07, 2.31, -9.1, -5.0, -2.1], "optB88-vdW": [-0.21, 2.08, -6.7, -3.0, -0.4], "RPBE": [-0.07, 2.15, -7.4, -3.6, -0.9], "bonds_at_the_saddle": "N–C 2.25 Å", "log10_prefactor": 15.3}]}, "the_precursor_alone": {"about": "One dose and purge of the precursor on the clean face at 400 °C, in rev-vdW-DF2's simulation.", "gases_given_off_less_taken_up_per_nm2": {"ZrCpCl3(g)": -3.0, "H2(g)": 2.9, "ZrCl4(g)": 2.1, "AlCp(g)": 0.24, "AlCl(g)": 0.22, "C2H2(g)": 0.17, "AlCl3(g)": 0.08}, "left_on_each_nm2": {"CCHCHCC*": 0.76, "cyclo[CCCHCHCH]*": 0.72, "C*": 0.71, "Zr(cyclo[CCHCHCHCH])*": 0.54, "C2*": 0.4, "Zr(Cp)*": 0.3}, "one_of_its_routes": "ZrCpCl3(g) → 1/4 Zr(Cp)* + 3/4 ZrCl4(g) + 3/4 cyclo[CCCHCHCH]* + 3/4 H2(g)", "steps": [{"step": "ZrCpCl3(g) → ZrCpCl3*", "values": "as above"}, {"step": "ZrCpCl3* → ZrCpCl2* + Cl*", "times": "1/4", "values": "as above"}, {"step": "ZrCpCl3* → Zr(cyclo[CCHCHCHCH])Cl3* + H*", "times": "3/4", "note": "In DFT further bonds parted beyond its top.", "rev-vdW-DF2": [-0.26, 0.88, 4.7, 6.0, 7.0], "r²SCAN+rVV10": [-0.29, 0.9, 4.4, 5.8, 6.8], "optB88-vdW": [-0.23, 0.94, 4.1, 5.5, 6.6], "RPBE": [-0.05, 1.04, 3.0, 4.6, 5.8], "bonds_at_the_saddle": "C–H 1.49 Å", "log10_prefactor": 13.8}, {"step": "Zr(cyclo[CCHCHCHCH])Cl3* → ZrCl3* + cyclo[CCHCHCHCH]*", "times": "3/4", "rev-vdW-DF2": [1.02, 1.48, -1.0, 1.7, 3.6], "r²SCAN+rVV10": [1.18, 1.65, -2.8, 0.3, 2.4], "optB88-vdW": [0.98, 1.39, 0.0, 2.6, 4.4], "RPBE": [0.67, 1.13, 2.7, 4.8, 6.3], "bonds_at_the_saddle": "Zr–C 4.09 Å", "log10_prefactor": 14.7}, {"step": "ZrCpCl2* → ZrCpCl* + Cl*", "times": "1/4", "values": "as above"}, {"step": "ZrCpCl* → Zr(Cp)* + Cl*", "times": "1/4", "values": "as above"}, {"step": "cyclo[CCHCHCHCH]* → cyclo[CCCHCHCH]* + H*", "times": "3/4", "rev-vdW-DF2": [-0.02, 0.97, 3.9, 5.4, 6.5], "r²SCAN+rVV10": [-0.03, 0.94, 4.2, 5.6, 6.7], "optB88-vdW": [0.04, 1.06, 2.9, 4.6, 5.8], "RPBE": [0.32, 1.26, 0.8, 2.8, 4.3], "bonds_at_the_saddle": "C–H 1.59 Å", "log10_prefactor": 14.0}, {"step": "ZrCl3* + Cl* → ZrCl4*", "times": "3/4", "rev-vdW-DF2": [-0.47, 0.5, 7.4, 8.4, 9.0], "r²SCAN+rVV10": [-0.55, 0.57, 6.6, 7.7, 8.5], "optB88-vdW": [-0.49, 0.46, 7.9, 8.7, 9.3], "RPBE": [-0.35, 0.46, 7.9, 8.7, 9.3], "bonds_at_the_saddle": "Zr–Cl 5.70 Å", "log10_prefactor": 12.8}, {"step": "ZrCl4* → ZrCl4(g)", "times": "3/4", "rev-vdW-DF2": [2.44, 2.44, -7.7, -3.3, -0.3], "r²SCAN+rVV10": [2.6, 2.6, -9.4, -4.8, -1.6], "optB88-vdW": [2.44, 2.44, -7.7, -3.3, -0.3], "RPBE": [1.11, 1.11, 6.5, 8.4, 9.7], "log10_prefactor": 18.1}, {"step": "2 H* → H2*", "times": "3/4", "values": "as above"}, {"step": "H2* → H2(g)", "times": "3/4", "values": "as above"}]}, "by_thermodynamics": {"about": "Each reactant's most favourable overall reaction by itself or with the film, whatever its rate, among the calculated solids and this network's gases, by rev-vdW-DF2's free energy at 300 °C.", "ZrCpCl3": {"reaction": "19/13 ZrAl3(s) + ZrCpCl3(g) → 11/13 Al4C3(s) + AlCl3(s) + 32/13 ZrC(s) + 5/2 H2(g)", "electronic energy, and free energy at 200, 300 and 400 °C with each gas at 1 bar, in eV": {"rev-vdW-DF2": [-2.57, -3.41, -3.46, -3.52], "r²SCAN+rVV10": [-2.83, -3.67, -3.71, -3.77], "optB88-vdW": [-3.34, -4.19, -4.23, -4.29], "RPBE": [0.41, -0.43, -0.48, -0.54]}, "agreement": "The functionals agree on the sign at 300 °C, where they differ by up to 3.75 eV, or 126% of its mean size."}, "Al(N(CH3)2)3": {"reaction": "60/13 ZrAl3(s) + [Al(N(CH3)2)3]2(g) → 32/13 Al4C3(s) + 6 AlN(s) + 60/13 ZrC(s) + 18 H2(g)", "electronic energy, and free energy at 200, 300 and 400 °C with each gas at 1 bar, in eV": {"rev-vdW-DF2": [-12.5, -25.34, -27.14, -29.0], "r²SCAN+rVV10": [-13.19, -26.04, -27.84, -29.7], "optB88-vdW": [-15.01, -27.85, -29.66, -31.51], "RPBE": [-6.61, -19.45, -21.25, -23.11]}, "agreement": "The functionals agree on the sign at 300 °C, where they differ by up to 8.41 eV, or 32% of its mean size."}, "H2": "none"}, "decomposition_in_the_gas": {"method": "Single points in Gaussian bases in our DFT code, on PBE0-D3(BJ) structures, for the single steps that a search with the learned potential OrbMol-v2 found likeliest. Saddles have transition-state theory's rates, and bonds that break without one a ceiling, from rejoining at every collision. The rates are for 10 Pa of the vapour in 100 Pa of N2, and are forward ones alone, so less is lost where the products rejoin. Surfaces, chains and routes of several steps aren't counted, and can be far faster. Against 5 measured rates of silanes' and aluminium alkyls' eliminations at high pressure, the rates were off by a mean factor of 18.1 in ωB97M-V, 19.8 in PBE0-D3(BJ) and 86.0 in r²SCAN-D4. As free-energy barriers, in ωB97M-V, 8 differences between them of over 0.2 eV (0.68 on average) were 29% off, and 100% had the right sign. So ωB97M-V missed our pass mark (tenfold, with differences under 50% off and 85% right in sign). No transition metal's rate was checked, nor the slowing at low pressure. These rates aren't in the simulation.", "ZrCpCl3": {"fastest_at_400_°C": "ZrCpCl3 → ZrCl3 + Cp", "log10 of a ceiling on the calculated channels' forward rate per second at 200, 300 and 400 °C": {"ωB97M-V": [-26.3, -18.4, -12.9], "PBE0-D3(BJ)": [-25.7, -17.9, -12.4], "r²SCAN-D4": [-24.3, -16.7, -11.4], "ωB97M(2)": [-27.6, -19.5, -13.8], "CCSD(T)": [-27.1, -19.1, -13.4]}}, "Al(N(CH3)2)3": {"fastest_at_400_°C": "Al(N(CH3)2)3 → AlH(N(CH3)2)2 + CH3NCH2", "doubts": ["These are the rates of the route through single Al(N(CH3)2)3 alone, and neither the vapour's rate nor a ceiling on it: at 300 °C it's mostly oligomers, which may decompose far faster by themselves.", "Some of these results are doubtful; see the notes after them."], "log10 of the calculated channels' forward rate per second at 200, 300 and 400 °C": {"ωB97M-V": [-10.5, -5.0, -1.2], "PBE0-D3(BJ)": [-9.6, -4.3, -0.5], "r²SCAN-D4": [-8.3, -3.2, 0.4], "ωB97M(2)": [-10.5, -5.0, -1.2], "CCSD(T)": [-10.8, -5.3, -1.4]}, "notes_on_the_results": {"doubts": ["The splitting of Al2(N(CH3)2)6 isn't counted as decomposition. In ωB97M-V, under 0.1% of the formula units in 10 Pa are single Al(N(CH3)2)3 at 100 °C, and 16.8% at 400 °C. The total lacks their reactions with each other, and the oligomers' own channels."]}}, "H2": {"fastest_at_400_°C": "H2 → 2 H", "log10 of a ceiling on the calculated channels' forward rate per second at 200, 300 and 400 °C": {"ωB97M-V": [-39.8, -31.6, -25.8], "PBE0-D3(BJ)": [-38.0, -30.1, -24.5], "r²SCAN-D4": [-39.4, -31.3, -25.6], "ωB97M(2)": [-39.8, -31.6, -25.8], "CCSD(T)": [-40.2, -31.9, -26.1]}}}}, "simulated_growth": {"about": "Simulated every 25 °C. Growth is the metal's atoms a nm² in the last cycle, and counts from 0.15. It's unlimited, as in chemical vapour deposition, if it's over 30 or if a dose of the precursor by itself still deposits over a quarter as much after 200 to 1,900 s of it, on the shared steps, which lack any traps or routes that this cycle's add. That deposit may then still be changing, by tenfold or more. What one reactant deposits otherwise is named at about that share, and etching is a net loss of the metal. Such rates assume an endless supply of gas. Self-limited growth needn't be saturated, since the cycle may clear the residues that stop a reactant by itself. A window is where growth is self-limited, the metal's share of the deposit is within 9 at.% of the film's, the precursor doesn't go on depositing with its residues, and no foreign solid is named. One is named only if it's favoured at the end of every dose (in unlimited growth, of the precursor's), among the elements and the incomplete set of compounds, nearly all binary, that were calculated. The face also has to hold over one atom a nm² of each of its foreign elements, even if only in whole ligands, so a solid may be favoured within a window too. Of several, the one that gains most for each of its atoms is named, though another may be more stable. Where the cycles swing, and no solid passes that test in all of them, one that passes it in over half of them is named. Wherever growth passed those tests as self-limited, up to five cycles were also run with the precursor's dose 100 times as long, and likewise with that of any co-reactant with Al or Zn. The precursor's part of a deposit is its metal, and that co-reactant's is all the rest. Unless that part was then under 4.5 atoms a nm², or under 7.5 times the usual growth, whole runs followed with the dose 10 and 100 times as long, and one that swings gives its mean. A rise from one length to the next is steep if each usual dose's length adds over 0.15 atoms a nm², and over a quarter of the usual growth. Growth doesn't count as self-limited where that part passes 45 atoms a nm² (80 for the precursor on a metal, with a co-reactant of Si or B, or with one of Al or Zn where the precursor alone deposits under 0.15) with or after a steep rise, even if it then levels off. Where the hundredfold dose gave under 45, but over 13.5 and over 22.5 times the usual growth, a dose 1,000 times as long was run too, which counts only if its own rise is steep. All those runs start from the clean face, which a longer dose can poison sooner, so a rise can be missed. The amounts are given up to 400 °C, and not for the further runs. All four functionals put every checked deposition from a halide, a carbonyl or RuO4 too far uphill, by about half of its enthalpy's mean size, so a lack of growth, or etching, may be false even where they agree.", "doubt": "The precursor's carbon has no sink in the model's main runs, so any that stays shuts the face, and limits the growth by assumption. A lack of deposition by the precursor alone, or a window's upper end, is therefore no sign that it's stable. In the other limit, if its carbon can also become graphite with no barrier, which may be too easy, the precursor alone first goes on depositing at 475 °C in rev-vdW-DF2. Only bare C atoms and chains become graphite, so any other fragments can jam the face, and delay that by over 100 K. At 400 °C in optB88-vdW the cycles don't settle, but swing, and their mean is given. Such swings need the model's uniform layer, and may not be real. Near or below the simulated amounts of N*, DFT's layers rebuild the face or react, so their saturation is unsure, and a real face may go on reacting.", "rev-vdW-DF2": {"outcomes": {"50 to 150 °C": "no growth of ZrAl3, with solid ZrN favoured", "175 to 200 °C": "no growth of ZrAl3, with solid ZrC favoured", "225 to 250 °C": "no growth of ZrAl3, with solid ZrN favoured", "275 to 300 °C": "no growth of ZrAl3, with solid AlN favoured", "325 °C": "no growth of ZrAl3, with solid ZrN favoured", "350 °C": "no growth of ZrAl3, with solid ZrC favoured", "375 to 400 °C": "no growth of ZrAl3, with solid AlN favoured; the co-reactant by itself, from the clean face, goes on depositing its own metal", "425 to 450 °C": "the equations couldn't be integrated", "475 to 550 °C": "the cycles deposit an excess of the co-reactant's metal, off the film's composition, with solid AlN favoured; the co-reactant by itself, from the clean face, goes on depositing its own metal", "575 to 650 °C": "the equations couldn't be integrated"}, "°C": [100, 150, 200, 250, 300, 350, 400], "Zr in a cycle": [0, 0, 0, 0.006, 0, 0, 0.018], "Al in a cycle": [-0.006, -0.017, 0, 0, 0, 0, 0.052], "Zr from the precursor alone, with no sink for its carbon": [0, 0, 0, 0, 0, 0, 0], "Zr from the precursor alone, if its residues can form solids, and its carbon graphite, with no barrier": [0, 0, 0, 0, 0, 0.0063, 0.038], "atoms from Al(N(CH3)2)3 alone, in one dose after a long exposure of the clean face": [0, 0, 0, 0, 0, 0.025, 58], "still_changing_in_the_last_cycle": "175, 275 to 325 and 400 °C", "where_the_film_loses_almost_only_Al,_which_can't_last": "100 to 150 °C", "C left in broken ligands by its first dose": [0.019, 0.49, 2.1, 5.7, 9.6, 11, 12], "at_400_°C_where_the_cycles_give_no_growth": {"left_on_each_nm2": {"N*": 3.4, "Zr(cyclo[CCHCHCHCH])*": 1.8, "Al*": 1.2, "Zr(Cp)*": 1.1}, "most_limiting_step": "AlH(N(CH3)2)2* → AlH(N(CH3)2)2(g), in the dose and purge of Al(N(CH3)2)3. Its barrier on the bare face is 3.05 eV. Made ten times faster both ways, it raises the growth a few cycles later from 0.018 to 0.13, the most of 10 tried that pile up no residue. Over the last 20 of 200 more cycles the mean growth is 0.12 with that haste, and 0.017 without."}}, "r²SCAN+rVV10": {"outcomes": {"50 to 175 °C": "no growth of ZrAl3, with solid AlN favoured", "200 to 225 °C": "no growth of ZrAl3, with solid ZrC favoured", "250 to 350 °C": "no growth of ZrAl3, with solid AlN favoured", "375 to 400 °C": "the cycles deposit an excess of the co-reactant's metal, with solid AlN favoured", "425 °C": "the cycles deposit an excess of the co-reactant's metal, with solid AlN favoured; the co-reactant by itself, from the clean face, goes on depositing its own metal", "450 to 475 °C": "growth, off the film's composition, with solid AlN favoured; the co-reactant by itself, from the clean face, goes on depositing its own metal", "500 °C": "the cycles deposit an excess of the co-reactant's metal, off the film's composition, with solid AlN favoured; the co-reactant by itself, from the clean face, goes on depositing its own metal", "525 to 650 °C": "the equations couldn't be integrated"}, "°C": [100, 150, 200, 250, 300, 350, 400], "Zr in a cycle": [0, 0, 0, 0, 0, 0, 0.026], "Al in a cycle": [0, -0.011, -0.0064, -0.0081, 0, -0.15, 3.4], "Zr from the precursor alone, with no sink for its carbon": [0, 0, 0, 0, 0, 0, 0], "Zr from the precursor alone, if its residues can form solids, and its carbon graphite, with no barrier": [0, 0, 0, 0, 0.014, 0, 0.0064], "atoms from Al(N(CH3)2)3 alone, in one dose after a long exposure of the clean face": [0, 0, 0, 0.15, 0, 0, 0.029], "still_changing_in_the_last_cycle": "175 and 325 to 350 °C", "where_the_film_loses_almost_only_Al,_which_can't_last": "125 to 150 and 200 to 250 °C", "C left in broken ligands by its first dose": [0, 0.11, 0.99, 2.4, 4.3, 8.9, 11], "at_350_°C_where_the_cycles_give_no_growth": {"left_on_each_nm2": {"Al*": 5.8, "N*": 5.6, "Zr(Cp)*": 3.1, "Al(N(CH3)2)2*": 0.81}, "most_limiting_step": "The face is still slowly filling with C, of which the doses remove less than they bring."}}, "optB88-vdW": {"outcomes": {"50 to 100 °C": "no growth of ZrAl3, with solid AlN favoured", "125 to 150 °C": "no growth of ZrAl3, with solid ZrN favoured", "175 to 200 °C": "no growth of ZrAl3, with solid ZrC favoured", "225 to 300 °C": "no growth of ZrAl3, with solid AlN favoured", "325 to 350 °C": "no growth of ZrAl3, with solid ZrC favoured", "375 °C": "no growth of ZrAl3, with solid AlN favoured", "400 to 425 °C": "no growth of ZrAl3, with solid AlN favoured; the co-reactant by itself, from the clean face, goes on depositing its own metal", "450 °C": "growth, with solid AlN favoured; the co-reactant by itself, from the clean face, goes on depositing its own metal", "475 to 525 °C": "the cycles deposit an excess of the co-reactant's metal, off the film's composition, with solid AlN favoured; the co-reactant by itself, from the clean face, goes on depositing its own metal", "550 to 625 °C": "the cycles deposit an excess of the co-reactant's metal, off the film's composition, with solid AlN favoured; a dose converts or removes nearly all of the main solid within reach, so the amounts may depend on that assumed depth; the co-reactant by itself, from the clean face, goes on depositing its own metal", "650 °C": "the cycles deposit an excess of the co-reactant's metal, off the film's composition; a dose converts or removes nearly all of the main solid within reach, so the amounts may depend on that assumed depth; the co-reactant by itself, from the clean face, goes on depositing its own metal"}, "°C": [100, 150, 200, 250, 300, 350, 400], "Zr in a cycle": [0, 0, 0, 0, 0, 0, 0.043], "Al in a cycle": [0, 0, -0.011, 0, 0, 0, 0.13], "Zr from the precursor alone, with no sink for its carbon": [0, 0, 0, 0, 0, 0, 0], "Zr from the precursor alone, if its residues can form solids, and its carbon graphite, with no barrier": [0, 0, 0, 0, 0, 0, 0.034], "atoms from Al(N(CH3)2)3 alone, in one dose after a long exposure of the clean face": [0, 0, 0.0098, -0.19, 0, 0, 6.0], "still_changing_in_the_last_cycle": "200 and 325 °C", "where_the_film_loses_almost_only_Al,_which_can't_last": "175 °C", "where_the_layer_swings_from_cycle_to_cycle_so_that_the_last_ones'_mean_is_given": "400 to 450 °C", "C left in broken ligands by its first dose": [0.0056, 0.2, 1.1, 4.4, 8.4, 9.5, 9.3], "at_400_°C_where_the_cycles_give_no_growth": {"left_on_each_nm2": {"N*": 8.8, "Al*": 1.9, "Zr(Cp)*": 1.7, "Zr(cyclo[CCHCHCHCH])*": 1.2}}}, "RPBE": {"outcomes": {"50 °C": "no growth of ZrAl3", "75 to 100 °C": "no growth of ZrAl3, with solid ZrN favoured", "125 to 150 °C": "no growth of ZrAl3, with solid ZrC favoured", "175 °C": "no growth of ZrAl3, with solid AlN favoured", "200 to 375 °C": "no growth of ZrAl3, with solid C favoured; the co-reactant by itself, from the clean face, goes on depositing its own metal", "400 to 450 °C": "the cycles deposit an excess of the co-reactant's metal, with solid C favoured; the co-reactant by itself, from the clean face, goes on depositing its own metal", "475 °C": "the cycles deposit an excess of the co-reactant's metal, with solid Al4C3 favoured; the co-reactant by itself, from the clean face, goes on depositing its own metal", "500 to 525 °C": "the cycles deposit an excess of the co-reactant's metal, off the film's composition, with solid Al4C3 favoured; the co-reactant by itself, from the clean face, goes on depositing its own metal", "550 to 650 °C": "the cycles deposit an excess of the co-reactant's metal, off the film's composition; the co-reactant by itself, from the clean face, goes on depositing its own metal"}, "°C": [100, 150, 200, 250, 300, 350, 400], "Zr in a cycle": [0, 0, 0, 0, 0, 0, 0], "Al in a cycle": [0, -0.0069, 0.083, 0.032, 0, 0, 1.1], "Zr from the precursor alone, with no sink for its carbon": [0, 0, 0, 0, 0, 0, 0.0052], "Zr from the precursor alone, if its residues can form solids, and its carbon graphite, with no barrier": [0, 0, 0, 0, 0, 0, 0.0059], "atoms from Al(N(CH3)2)3 alone, in one dose after a long exposure of the clean face": [0, 0, 0.27, 0.76, 140, 640, 930], "still_changing_in_the_last_cycle": "200 to 450 °C", "where_the_film_loses_almost_only_Al,_which_can't_last": "125 to 150 °C", "C left in broken ligands by its first dose": [0, 0, 0, 0, 0, 0.028, 0.19], "at_375_°C_where_the_cycles_give_no_growth": {"left_on_each_nm2": {"Al*": 12, "Zr(Cp)*": 2.1, "N*": 0.77, "Zr(cyclo[CCHCHCHCH])*": 0.089}, "most_limiting_step": "Zr(cyclo[CCHCHCHCH])* → Zr* + cyclo[CCHCHCHCH]*, in the dose and purge of Al(N(CH3)2)3. Its barrier on the bare face is 2.30 eV. Made ten times faster both ways, it raises the growth a few cycles later from 0.00012 to 0.00089, the most of 1 tried that pile up no residue. Over the last 20 of 200 more cycles the mean growth is 0.001 with that haste, and 0.00018 without. It makes a bare adatom, which real growth may not need."}}, "rev-vdW-DF2, if every adsorbate crowds every other": {"50 to 75 °C": "no growth of ZrAl3, with solid ZrN favoured", "100 °C": "no growth of ZrAl3, with solid AlN favoured", "125 to 200 °C": "no growth of ZrAl3, with solid ZrC favoured", "225 to 275 °C": "no growth of ZrAl3, with solid ZrN favoured", "300 to 350 °C": "no growth of ZrAl3, with solid ZrC favoured", "375 to 400 °C": "no growth of ZrAl3, with solid ZrN favoured", "425 °C": "no growth of ZrAl3, with solid ZrC favoured", "450 to 475 °C": "no growth of ZrAl3, with solid ZrN favoured", "500 °C": "self-limited growth, off the film's composition, with solid ZrN favoured; the precursor by itself deposits more if its residues can form ZrC", "525 °C": "self-limited growth, off the film's composition, with solid ZrC favoured", "550 °C": "self-limited growth, off the film's composition", "575 °C": "self-limited growth; a dose converts or removes nearly all of the main solid within reach, so the amounts may depend on that assumed depth; the precursor by itself deposits more if its residues can form ZrC", "600 °C": "growth; a dose converts or removes nearly all of the main solid within reach, so the amounts may depend on that assumed depth; the deposit rises steeply with a longer dose of ZrCpCl3, to several layers; the precursor by itself deposits more if its residues can form ZrC", "625 to 650 °C": "the cycles deposit an excess of the co-reactant's metal, off the film's composition; a dose converts or removes nearly all of the main solid within reach, so the amounts may depend on that assumed depth; the co-reactant by itself, from the clean face, goes on depositing its own metal; the precursor by itself deposits more if its residues can form ZrC"}, "rev-vdW-DF2, if a metal atom can join or leave the film with one halogen, as at a kink": {"50 to 150 °C": "no growth of ZrAl3, with solid ZrN favoured", "175 to 200 °C": "no growth of ZrAl3, with solid ZrC favoured", "225 to 250 °C": "no growth of ZrAl3, with solid ZrN favoured", "275 °C": "no growth of ZrAl3, with solid AlN favoured", "300 °C": "growth, with solid AlN favoured; the deposit rises steeply with a longer dose of Al(N(CH3)2)3, to several layers", "325 °C": "no growth of ZrAl3, with solid ZrN favoured", "350 °C": "no growth of ZrAl3, with solid ZrC favoured", "375 to 400 °C": "no growth of ZrAl3, with solid AlN favoured; the co-reactant by itself, from the clean face, goes on depositing its own metal", "425 to 450 °C": "the equations couldn't be integrated", "475 to 550 °C": "the cycles deposit an excess of the co-reactant's metal, off the film's composition, with solid AlN favoured; the co-reactant by itself, from the clean face, goes on depositing its own metal", "575 to 650 °C": "the equations couldn't be integrated"}}, "one_simulated_cycle": {"about": "Cycle 100 of rev-vdW-DF2's simulation at 400 °C, on each nm². Only the largest amounts are given.", "doses": [{"dose": "ZrCpCl3", "gases_given_off_less_taken_up": {"H2(g)": 0.18, "CH3NCH2(g)": 0.047, "AlCl(g)": 0.039, "Al(N(CH3)2)3(g)": 0.019, "ZrCpCl3(g)": -0.017, "Al(N(CH3)2)2Cl(g)": 0.008, "AlCp(g)": 0.0067}, "left_after_its_purge": {"N*": 3.4, "Zr(cyclo[CCHCHCHCH])*": 2.1, "Al*": 1.1, "Zr(Cp)*": 0.82, "Al(N(CH3)2)2*": 0.6}, "change_in_solids": {}}, {"dose": "Al(N(CH3)2)3", "gases_given_off_less_taken_up": {"CH3NCH2(g)": 37, "AlH(N(CH3)2)2(g)": 37, "[Al(N(CH3)2)3]2(g)": -15, "Al(N(CH3)2)3(g)": -7.5, "H2(g)": 0.17, "HCN(g)": 0.02, "CH3(g)": 0.0051}, "left_after_its_purge": {"N*": 3.4, "Zr(cyclo[CCHCHCHCH])*": 2.2, "Al*": 1.1, "Al(N(CH3)2)2*": 0.93, "Zr(Cp)*": 0.67}, "change_in_solids": {}}, {"dose": "H2", "gases_given_off_less_taken_up": {"H2(g)": -0.19, "CH3NCH2(g)": 0.14, "Al(N(CH3)2)3(g)": 0.098, "AlH(N(CH3)2)2(g)": 0.035, "C2H2(g)": 0.018, "HN(CH3)2(g)": 0.011}, "left_after_its_purge": {"N*": 3.4, "Zr(cyclo[CCHCHCHCH])*": 1.8, "Al*": 1.2, "Zr(Cp)*": 1.1, "Al(N(CH3)2)2*": 0.67}, "change_in_solids": {}}], "atoms_still_piling_up_in_each_cycle": {"H": 0.029, "C": 0.008}}, "simulated_window_up_to_400_°C": {"rev-vdW-DF2": "none", "r²SCAN+rVV10": "none", "optB88-vdW": "none", "RPBE": "none", "agreement": "No functional has one.", "rev-vdW-DF2, if every adsorbate crowds every other": "none", "rev-vdW-DF2, if a metal atom can join or leave the film with one halogen, as at a kink": "none"}}